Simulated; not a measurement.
{"material": "amorphous SiO₂/largely crystalline HfO₂ with an oxide layer of 75% Ti and 25% Nb", "family": "dipole layers between amorphous silica and largely crystalline hafnia", "design": {"dopant": "Ti", "codopant": "Nb", "share": 25}, "added_cations_1e14_per_cm2": {"Nb": 1.81, "Ti": 5.44}, "method": "Learned potentials made this structure. NEP89 quenched the two films, and PET-MAD relaxed them, and then, with every mass set to 25 u, melted the middle of the stack at 5000 K, held it at 3200 K for 4.5 ps, cooled it to 1400 K in 9 ps and then to 100 K, and relaxed it. r²SCAN at 500 eV (PAW, Γ point, dipole correction) then relaxed it for up to 12 steps, towards 0.12 eV/Å. Atoms tagged 0 stayed where the potentials put them, and those tagged 2 moved as one body. The undoped stacks' and crystalline oxides' values were calculated beforehand in the DFT code, with the same PAW files. A threshold shift is the vacuum step of a blank, which is the same stack with a layer of HfO₂, less this stack's.", "check_against_measurements": "This method missed its check: for six elements, differences between mean shifts were 0.32 V off, where 0.25 was allowed and predicting no change gives 0.44. That supports a large change's direction, and not its size. The other quantities are unchecked. No measured shift was compared for Nb. Measured with Ti alone, in other stacks: about +0.25 V for 1 nm of its oxide (Maeng et al., Applied Physics Letters 96, 082905, 2010).", "limits": "There is no silicon channel, gate metal or fixed charge, and the layer was put at the interface by hand. The potentials have no explicit long-range electrostatics. PET-MAD's energies favour large dipoles more than r²SCAN's do, so it probably exaggerates differences between layers. The slab's free faces can set its gap. The melt's height is fixed by an assumed volume for each oxide, which the added thickness mostly repeats.", "note": "This is one small glass. Its step scatters from glass to glass by 0.6 to 1.2 V, depending on the layer, so only the mean of many is a prediction. A state's shares are as the DFT code divides it among the atoms, and another division would give other shares.", "zero_of_the_shifts": "The blank only adds HfO₂ to HfO₂, which should shift nothing, yet its vacuum step lies 0.26 ± 0.05 V from that of the stack with no layer, for an unknown cause. So the zero of these shifts is unsure by about that much, and those from the blank were mostly more negative than the measured ones. This layer's mean shift is negative from the blank and positive from the stack with no layer, so the calculation doesn't show which way it moves a threshold.", "threshold_shift_of_all_cells_V": {"mean": -0.107, "standard_error": 0.066, "cells": 125, "mean_from_the_stack_with_no_layer": 0.155}, "r2SCAN": {"vacuum_step_hafnia_less_silica_eV": -1.617, "slab_gap_eV": 3.321, "highest_filled_state_shares": {"O": 0.95, "Si": 0.0, "Hf": 0.04, "Nb": 0.0, "Ti": 0.01}, "lowest_empty_state_shares": {"O": 0.22, "Si": 0.0, "Hf": 0.03, "Nb": 0.02, "Ti": 0.72}, "threshold_shift_V": 0.189, "largest_force_left_eV_per_angstrom": 0.1, "dopants": {"Nb": {"effective_coordination_number": 5.22, "oxygen_bond_angstrom": 1.948, "share_of_its_oxygens_on_Si": 0.0, "share_of_its_oxygens_on_Hf": 0.73}, "Ti": {"effective_coordination_number": 4.47, "oxygen_bond_angstrom": 1.888, "share_of_its_oxygens_on_Si": 0.27, "share_of_its_oxygens_on_Hf": 0.58}}, "Si_O_Si_bridges": 43, "oxygens_on_one_Si": 10, "O_O_bonds": 0}, "structure_from_the_learned_potentials": {"cell_angstrom": [10.5, 10.5, 29.0], "elements": "O Si Si Si O O O Si O O O Si Si O Si O Si Si Si O Si O O Si O O O Si Si O O O O O Si O O Si O O Si O O O O Si O O Si O O O O Si O Si O O O Si Si O O Si O O O O O O O O O O O O O O O Hf O O O Hf O O O Hf O O Hf O Hf O O O O Hf O O O Hf O O Hf O O Hf Hf Hf O O O Hf O Hf O O O O O Hf Hf Hf Hf O O O Hf Hf O O Hf O O O Hf Hf Hf O Hf O O O Nb O O O O O O O Ti O O O Ti Ti O O O Nb Ti O Ti Ti O O O", "tags": "0011110000011011100100011010011000111010011111001101010011111000110111101221211111121212122121112112222112212112212122121212211112221222112122211111111111111111111111111", "positions_angstrom": [[3.377, 3.662, 5.854], [4.443, 4.417, 6.838], [7.228, 6.636, 8.982], [7.308, 4.743, 11.543], [10.374, 9.007, 11.909], [2.323, 5.791, 13.005], [4.053, 10.207, 8.303], [3.452, 9.07, 7.3], [10.32, 10.194, 5.668], [0.429, 7.787, 6.951], [9.6, 4.135, 7.165], [5.024, 0.115, 12.574], [5.105, 10.472, 9.547], [0.727, 4.237, 5.21], [9.569, 5.974, 12.78], [4.721, 3.707, 10.965], [0.765, 7.863, 11.188], [1.226, 7.245, 8.299], [0.24, 4.218, 8.284], [3.334, 6.058, 18.41], [5.361, 7.169, 6.782], [0.87, 9.965, 8.122], [9.397, 2.346, 5.177], [8.867, 8.828, 12.508], [0.649, 1.268, 10.05], [4.699, 8.564, 6.396], [10.241, 5.546, 14.198], [9.644, 3.925, 5.578], [10.428, 0.563, 8.798], [3.578, 0.527, 13.226], [9.078, 10.374, 9.335], [4.219, 6.012, 6.715], [7.773, 5.666, 7.81], [6.551, 6.678, 5.79], [0.86, 2.762, 10.64], [6.501, 5.109, 12.915], [10.336, 3.699, 9.759], [0.819, 9.331, 6.622], [3.491, 9.577, 15.298], [2.749, 7.837, 8.137], [1.814, 3.294, 6.057], [8.254, 7.846, 9.306], [8.836, 4.761, 12.057], [5.379, 1.576, 9.645], [1.556, 3.83, 19.852], [3.148, 6.531, 11.827], [6.019, 4.172, 6.445], [0.948, 5.666, 8.395], [5.757, 2.466, 10.95], [6.53, 9.823, 9.148], [9.992, 1.498, 7.544], [2.34, 7.927, 11.54], [1.41, 1.772, 5.646], [3.599, 4.189, 9.916], [2.364, 9.515, 6.171], [7.235, 5.285, 6.3], [1.374, 5.131, 16.133], [2.338, 3.25, 10.262], [0.578, 7.902, 9.612], [0.757, 2.33, 13.797], [7.927, 9.364, 9.779], [4.112, 3.984, 8.362], [5.928, 7.349, 8.31], [10.37, 1.303, 5.963], [6.977, 5.812, 10.35], [0.641, 2.801, 12.249], [1.483, 3.366, 7.655], [7.174, 3.241, 10.937], [5.958, 9.819, 13.63], [0.195, 6.451, 11.727], [3.265, 5.715, 10.41], [8.346, 4.826, 5.184], [5.761, 9.766, 16.64], [3.36, 5.276, 22.006], [10.359, 0.024, 22.003], [8.57, 3.812, 19.618], [6.859, 7.803, 21.816], [4.278, 4.567, 14.472], [8.206, 7.782, 16.374], [1.524, 5.11, 18.318], [5.154, 6.587, 20.239], [5.208, 3.894, 19.462], [1.578, 6.529, 20.099], [10.36, 3.802, 23.391], [0.019, 3.746, 17.698], [8.608, 2.508, 23.763], [7.049, 6.087, 18.505], [1.609, 1.138, 22.285], [2.119, 2.733, 14.63], [5.109, 7.76, 23.771], [3.36, 3.8, 23.388], [3.327, 6.859, 15.572], [5.111, 1.137, 22.285], [10.354, 6.476, 18.128], [10.174, 9.28, 18.391], [1.433, 0.224, 16.358], [3.358, 2.549, 21.802], [10.406, 9.997, 15.248], [3.083, 8.895, 17.828], [1.613, 4.948, 23.822], [3.359, 0.022, 22.0], [8.609, 6.394, 22.303], [1.609, 2.508, 23.756], [2.928, 3.529, 17.703], [1.585, 10.485, 18.435], [8.61, 10.204, 23.819], [10.36, 5.278, 22.01], [5.342, 0.018, 18.575], [10.358, 9.057, 23.398], [7.063, 9.177, 15.207], [8.596, 5.008, 16.314], [5.11, 2.506, 23.757], [10.352, 2.553, 21.804], [10.272, 2.743, 19.627], [5.11, 4.947, 23.821], [0.013, 7.818, 19.721], [10.35, 7.804, 21.817], [8.607, 7.761, 23.778], [8.608, 1.287, 20.163], [6.858, 2.551, 21.803], [6.887, 1.395, 18.203], [8.609, 1.141, 22.288], [6.949, 2.719, 19.746], [5.112, 6.389, 22.299], [6.861, 3.8, 23.391], [1.72, 9.05, 19.901], [5.215, 7.528, 17.942], [5.151, 1.437, 20.167], [3.435, 7.836, 19.623], [3.36, 9.056, 23.395], [6.862, 5.276, 22.008], [1.611, 10.203, 23.816], [8.651, 0.174, 18.263], [5.108, 10.203, 23.817], [1.607, 7.761, 23.77], [8.611, 4.949, 23.823], [1.561, 6.508, 14.66], [3.32, 2.567, 19.564], [6.86, 9.055, 23.397], [10.368, 1.267, 18.27], [1.61, 6.39, 22.299], [6.86, 0.023, 22.003], [3.357, 7.801, 21.814], [8.547, 7.229, 20.124], [4.254, 8.265, 16.339], [5.748, 1.546, 12.261], [4.725, 9.971, 11.064], [10.024, 2.827, 14.742], [1.657, 1.336, 20.093], [4.566, 6.87, 12.522], [4.985, 9.136, 19.972], [4.159, 1.837, 15.726], [2.877, 0.767, 14.872], [8.738, 9.625, 13.904], [0.838, 0.695, 13.892], [5.822, 7.472, 15.091], [6.719, 7.755, 19.78], [5.281, 5.976, 13.929], [8.632, 10.424, 16.26], [8.574, 7.272, 12.922], [7.825, 9.363, 11.404], [5.196, 5.464, 18.286], [8.56, 6.434, 17.41], [0.648, 8.234, 14.907], [3.607, 3.516, 15.841], [10.169, 4.211, 15.933], [3.484, 0.918, 18.357], [7.27, 9.334, 18.988], [5.168, 4.524, 16.765]]}, "structure_after_r2SCAN": {"cell_angstrom": [10.5, 10.5, 29.0], "elements": "O Si Si Si O O O Si O O O Si Si O Si O Si Si Si O Si O O Si O O O Si Si O O O O O Si O O Si O O Si O O O O Si O O Si O O O O Si O Si O O O Si Si O O Si O O O O O O O O O O O O O O O Hf O O O Hf O O O Hf O O Hf O Hf O O O O Hf O O O Hf O O Hf O O Hf Hf Hf O O O Hf O Hf O O O O O Hf Hf Hf Hf O O O Hf Hf O O Hf O O O Hf Hf Hf O Hf O O O Nb O O O O O O O Ti O O O Ti Ti O O O Nb Ti O Ti Ti O O O", "tags": "0011110000011011100100011010011000111010011111001101010011111000110111101221211111121212122121112112222112212112212122121212211112221222112122211111111111111111111111111", "positions_angstrom": [[3.377, 3.662, 5.854], [4.443, 4.417, 6.838], [7.237, 6.654, 8.957], [7.324, 4.738, 11.454], [10.379, 9.026, 11.828], [2.4, 5.73, 12.864], [4.053, 10.207, 8.303], [3.452, 9.07, 7.3], [10.32, 10.194, 5.668], [0.429, 7.787, 6.951], [9.6, 4.135, 7.165], [5.08, 0.101, 12.464], [5.151, 10.491, 9.471], [0.727, 4.237, 5.21], [9.574, 5.96, 12.691], [4.724, 3.712, 10.952], [0.812, 7.886, 11.166], [1.226, 7.245, 8.299], [0.24, 4.218, 8.284], [3.322, 5.984, 18.113], [5.361, 7.169, 6.782], [0.87, 9.965, 8.122], [9.397, 2.346, 5.177], [8.865, 8.804, 12.378], [0.688, 1.265, 10.025], [4.699, 8.564, 6.396], [10.235, 5.46, 14.084], [9.644, 3.925, 5.578], [10.428, 0.563, 8.798], [3.609, 0.496, 13.062], [9.091, 10.395, 9.356], [4.219, 6.012, 6.715], [7.773, 5.666, 7.81], [6.551, 6.678, 5.79], [0.873, 2.762, 10.602], [6.546, 5.029, 12.854], [10.329, 3.685, 9.746], [0.819, 9.331, 6.622], [3.496, 9.431, 15.06], [2.749, 7.837, 8.137], [1.814, 3.294, 6.057], [8.282, 7.863, 9.21], [8.868, 4.778, 11.905], [5.381, 1.597, 9.58], [1.576, 3.666, 19.642], [3.208, 6.54, 11.726], [6.019, 4.172, 6.445], [0.948, 5.666, 8.395], [5.772, 2.483, 10.877], [6.57, 9.87, 9.013], [9.992, 1.498, 7.544], [2.388, 7.947, 11.508], [1.41, 1.772, 5.646], [3.605, 4.199, 9.897], [2.364, 9.515, 6.171], [7.235, 5.285, 6.3], [1.38, 5.051, 15.964], [2.341, 3.279, 10.253], [0.576, 7.899, 9.603], [0.782, 2.239, 13.704], [7.928, 9.369, 9.691], [4.112, 3.984, 8.362], [5.928, 7.349, 8.31], [10.37, 1.303, 5.963], [6.969, 5.864, 10.336], [0.637, 2.794, 12.201], [1.483, 3.366, 7.655], [7.184, 3.261, 10.802], [5.978, 9.775, 13.515], [0.26, 6.482, 11.737], [3.296, 5.749, 10.302], [8.346, 4.826, 5.184], [5.76, 9.635, 16.438], [3.348, 5.086, 21.766], [10.347, -0.165, 21.763], [8.561, 3.647, 19.387], [6.846, 7.613, 21.576], [4.279, 4.426, 14.269], [8.218, 7.646, 16.21], [1.536, 4.975, 18.124], [5.118, 6.405, 20.004], [5.205, 3.73, 19.237], [1.579, 6.353, 19.87], [10.348, 3.612, 23.152], [0.048, 3.618, 17.517], [8.596, 2.318, 23.523], [7.006, 5.907, 18.298], [1.597, 0.948, 22.046], [2.138, 2.642, 14.53], [5.096, 7.57, 23.532], [3.348, 3.61, 23.149], [3.389, 6.733, 15.331], [5.099, 0.947, 22.046], [10.372, 6.342, 17.902], [10.16, 9.141, 18.205], [1.459, 0.096, 16.178], [3.346, 2.359, 21.562], [10.417, 9.904, 15.078], [3.165, 8.818, 17.63], [1.601, 4.758, 23.583], [3.347, -0.168, 21.76], [8.597, 6.204, 22.063], [1.596, 2.318, 23.517], [2.997, 3.446, 17.507], [1.578, 10.342, 18.239], [8.598, 10.014, 23.58], [10.348, 5.088, 21.77], [5.308, -0.136, 18.363], [10.346, 8.867, 23.158], [7.103, 9.073, 15.046], [8.585, 4.88, 16.158], [5.097, 2.317, 23.518], [10.34, 2.363, 21.565], [10.278, 2.588, 19.399], [5.098, 4.757, 23.582], [0.008, 7.654, 19.489], [10.338, 7.614, 21.577], [8.594, 7.571, 23.538], [8.594, 1.127, 19.935], [6.846, 2.361, 21.563], [6.863, 1.233, 17.983], [8.597, 0.951, 22.048], [6.938, 2.561, 19.513], [5.099, 6.199, 22.06], [6.849, 3.61, 23.151], [1.722, 8.875, 19.665], [5.252, 7.392, 17.744], [5.148, 1.265, 19.944], [3.437, 7.691, 19.403], [3.347, 8.866, 23.155], [6.849, 5.086, 21.768], [1.598, 10.013, 23.577], [8.634, 0.028, 18.078], [5.096, 10.013, 23.578], [1.594, 7.571, 23.53], [8.599, 4.759, 23.584], [1.571, 6.415, 14.495], [3.325, 2.426, 19.35], [6.847, 8.865, 23.158], [10.356, 1.123, 18.039], [1.597, 6.2, 22.06], [6.848, -0.167, 21.763], [3.345, 7.611, 21.575], [8.536, 7.068, 19.839], [4.29, 8.15, 16.128], [5.808, 1.536, 12.173], [4.811, 9.942, 10.97], [10.036, 2.689, 14.649], [1.638, 1.171, 19.872], [4.646, 6.841, 12.392], [4.988, 8.972, 19.772], [4.206, 1.688, 15.551], [2.904, 0.638, 14.716], [8.748, 9.615, 13.76], [0.889, 0.606, 13.738], [5.862, 7.375, 14.921], [6.68, 7.593, 19.52], [5.27, 5.883, 13.806], [8.636, 10.288, 16.093], [8.581, 7.256, 12.835], [7.784, 9.31, 11.308], [5.158, 5.307, 18.056], [8.547, 6.298, 17.258], [0.666, 8.148, 14.739], [3.664, 3.378, 15.647], [10.175, 4.125, 15.772], [3.469, 0.808, 18.141], [7.247, 9.172, 18.757], [5.256, 4.392, 16.52]]}, "run_times": ["melt and quench of 2 cells with the learned potential PET-MAD, 64 runs (169 atoms): 2,472 to 5,498 s each on 4 vCPUs (AMD EPYC, Intel Xeon).", "r²SCAN relaxation, 127 runs (169 atoms): 113 to 826 s each on 16 vCPUs (AMD EPYC, Intel Xeon).", "HSE06 single point, 4 runs (169 atoms): 507 to 950 s each on 16 vCPUs (AMD EPYC, Intel Xeon)."]}